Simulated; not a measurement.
{"formula": "K2PbSnS4", "space_group": "Pmn2_1", "property": "Bader charges", "method": {"name": "r²SCAN+rVV10, with Bader's analysis of the density", "program": "our DFT code", "known_error": "In our tests on over 100 crystals, our DFT code's and VASP's mean charges of an element differed by 0.01 e in the median, and by about 0.3 e at most, in perchlorates, where our DFT code's match a calculation with all the electrons."}, "notes": ["Sites are numbered by element in the order of the structure's list, and are given only where an element's atoms differ by 0.05 e or more.", "A Bader charge is not an oxidation state: in a salt it's usually smaller, and in an alloy it also counts how the atoms share the space.", "Our own script averages the atoms' charges, and gives any maximum of the density on a bond between two like atoms of a non-metal or metalloid to those atoms.", "The values leave out spin–orbit coupling.", "The remaining notes are on the crystal's structure and ground state.", "The gap in r²SCAN+rVV10 is typically 20 to 30% too narrow, by our tests.", "With spin–orbit coupling a gap in r²SCAN+rVV10 is usually too narrow, so it needn't be nearer the real one than the gap without."], "structure": {"cell": {"a": 9.837, "b": 8.35, "c": 6.303}, "sites": [["K", "4b", 0.2552, 0.1659, 0], ["Pb", "2a", 0, 0.3099, 0.4826], ["Sn", "2a", 0, 0.6453, 0.9379], ["S", "2a", 0, 0.3705, 0.0563], ["S", "2a", 0, 0.6153, 0.5526], ["S", "4b", 0.2039, 0.7913, 0.0095]], "relaxed_in": "r²SCAN+rVV10", "starting_structure": "a calculated one from the Alexandria database"}, "values": {"mean_charges_e": {"K": 0.82, "Pb": 0.99, "Sn": 1.61, "S": -1.06}, "charges_of_unlike_sites_e": {"S1": -1.03, "S2": -1.0, "S3": -1.1}, "mean_basin_volumes_Å3": {"K": 22.2, "Pb": 31.8, "Sn": 18.9, "S": 37.7}}, "ground_state": {"method": "r²SCAN+rVV10", "program": "our DFT code", "energy_above_hull_meV_per_atom": 74, "magnetic_order": "none"}, "notes_on_the_results": {"notes": ["The basins leave out 5% of the cell, where the density is under 0.001 electrons per bohr³."]}, "run_times": {"this_property": ["Our DFT code, r²SCAN+rVV10 single point with Bader charges (16 atoms, 72 k-points): 83 s on 4 vCPUs (Intel Xeon)."]}}